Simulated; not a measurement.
{"formula": "LuNi2Be3", "space_group": "P6/mmm", "property": "optical response and colour of a metal", "method": {"name": "r²SCAN", "program": "dft", "known_error": "In our tests on 21 metals, its reflectance near 633 nm missed the measured one by 4 percentage points in the median, but by 19 to 28 in copper, TiN and AuAl₂, and in an earlier test by 38 in VN."}, "notes": ["The spectrum is that of independent particles, without local fields or spin–orbit coupling. The free electrons' damping isn't calculated, but taken as 0.1 eV. The transitions between bands are smeared by 0.1 eV, and their lifetimes, which would smooth peaks and dips, are left out.", "A reflectance is a flat surface's at normal incidence, and the colour is that of its mirror reflection in daylight. They and ε are means over polarisations. The film is free-standing and has that mean ε, and the sunlight is AM1.5G. The sphere is far smaller than the wavelength, and a value for a range is a mean over photon energy. The dip is the lowest clear local minimum from 390 to 750 nm, and its place is only rough.", "The lowest plasmon is taken as the first energy at which ε₁ rises through zero with an ε₂ under 2, or under 5 if that zero is sharp. The strongest peak of energy loss can lie far higher. Over 8 eV ε₁ often grazes zero, so the plasmon can be many eV wide, and another zero could have counted. Its energy hasn't been tested against measurement."], "structure": {"cell": {"a": 4.753, "c": 3.589}, "sites": [["Lu", "1a", 0, 0, 0], ["Ni", "2c", "1/3", "2/3", 0], ["Be", "3g", 0.5, 0, 0.5]], "relaxed_in": "r²SCAN", "starting_structure": "a guess, made by putting other elements into another crystal's structure, and relaxing or resizing it with learned potentials"}, "values": {"unscreened_plasma_energy_of_free_electrons_eV": 5.8, "least_unscreened_plasma_energy_over_polarisations_eV": 5.07, "polarisation_of_plasmon_and_onset": "along c", "lowest_plasmon_eV": 17.99, "interband_onset_eV": null, "reflectance_percent": {"450 nm": 47, "550 nm": 54, "633 nm": 58, "650 nm": 60}, "permittivity_at_633_nm": {"ε1": -5.1, "ε2": 11}, "dip_in_reflectance": {"wavelength_nm": 440, "reflectance_percent": 47}, "interband_ε2": {"0.5 eV": 106, "0.75 eV": 37, "1 eV": 36, "1.25 eV": 19, "1.5 eV": 11, "2 eV": 11, "3 eV": 11, "5 eV": 6.0}, "plasmonic_quality_−ε1/ε2_at_633_nm": 0.45, "colour_CIELAB": {"L*": 78, "a*": 0, "b*": 6, "C*": 6}, "sunlight_absorbed_by_an_opaque_piece_percent": 33, "daylight_through_a_10_nm_film_percent": 34, "width_of_hyperbolic_range_eV": 0.0, "absorption_of_a_small_sphere_in_water_um2_per_um3": {"400 to 700 nm": 22, "700 to 1350 nm": 4.5}, "mean_interband_ε2_from_800_to_2500_nm": 34}, "ground_state": {"method": "r²SCAN", "program": "dft", "energy_above_hull_meV_per_atom": 6, "magnetic_order": "none"}, "notes_on_the_results": {"notes": ["The free electrons' plasma energy is 5.80 eV (5.1 across c and 7.0 along c). The plasmon is given for light polarised along c, where the crystal conducts best. That polarisation's ε₁ first rises through zero at 7.58 eV, but with an ε₂ of 2.7 that is too damped to count as a plasmon. With such a loss a zero counts only if its width is under a fifth of its energy, and this one's width is more than that energy. The lowest zero that is sharp, or has little loss, is the plasmon at 17.99 eV.", "Up to 8 eV, the mean ε₂ of the transitions between bands has a local peak of 12 at 2.2 eV. For light polarised along c, the ε₂ of the transitions between bands is already over 1 at 0.3 eV, the lowest energy that is looked at, so no onset is given. A clear window, in which it stays under 1 just above the plasmon, is looked for only where the plasmon lies under 5 eV.", "At 633 nm, by axis, ε is −3.4 + 13i across c and −8.5 + 7.3i along c. Depending on the polarisation, it reflects 53% across c and 68% along c, a contrast of 15 points.", "The absorption of a small sphere of it in water has no strong, clear peak between 0.5 and 5 eV, but rises to 75 μm² per μm³ by 5 eV. The sphere's plasmon needs ε₁ near −3.5 and a small ε₂.", "From 2.65 eV to 3.51 eV, ε₁ is negative for one polarisation and positive for another, and that is the widest of several such stretches. But to count as hyperbolic it has to be larger in size than ε₂ in both, and no such range is 0.05 eV wide. Within that stretch it comes nearest at 2.84 eV, where ε is 1.4 + 9.7i across c and −8.0 + 12i along c."]}, "run_times": {"this_property": ["r²SCAN single point with independent-particle optics (6 atoms, 972 k-points, 74 bands, k·p interpolation between the k-points): 29 s on 4 vCPUs (AMD EPYC)."]}}